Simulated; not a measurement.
{"title": "A matched pair for the selective deposition of Ru: Ru(tmm)(CO)₃, with BuSH as the inhibitor, on Ru(0001) and on fluorinated SiO₂", "precursor": "Ru(tmm)(CO)₃ [tricarbonyl(trimethylenemethane)ruthenium]", "inhibitor": "BuSH [butanethiol]", "co-reactant": "H₂ [hydrogen]", "series": ["Selective deposition: Ru(tmm)(CO)₃ [tricarbonyl(trimethylenemethane)ruthenium], after BuSH [butanethiol], on two surfaces. The first is bare Ru(0001), and the second is each member in turn"], "method": "Plane-wave PAW DFT, on periodic slabs. Learned potentials quenched any glass and proposed the poses and paths, and r²SCAN+rVV10 refined the lowest, so it gives the structures, bond lengths and charges. The other functionals' energies are single points on those structures, with hybrids only where the slab has a gap. A lower pose or path may exist, and only a few sorts of first reaction were searched. On a layer those were up to three sorts at what is left of the surface, and one attack on the inhibitor.", "known_errors": "Such calculations failed our test of whether they predict a measured selectivity. A kinetic rule, which we fixed beforehand, turned their energies into a call of growth on one surface, on the other, or with no selectivity. It was right for 22 of 50 published cases (44%), where always saying “no selectivity” is right for 25. Of the 25 selective cases it got 6 and had 3 backwards, and it called 9 of the other 25 selective. Where all the functionals agreed it was right for 19 of 38. On 24 further cases it got 11, as does that same guess. This tests the slabs, the energies and that rule together, and says nothing of any one energy's accuracy. The simpler comparisons of rates that are given here weren't tested themselves, and neither they nor the methods' agreement should be read as a forecast of whether or where a film grows. Each surface is one small, ideal patch, which is taken to stay as it is. A rate is that of the most reactive site that was found, however scarce, so a face with few such sites can seem as reactive as one with many. Steps, grain boundaries, dirt, later reactions, the precursor's decomposition in the gas and the growth of nuclei are left out, so a ratio of first steps' rates isn't a film's selectivity. This method's transition states missed our check against measurements: r²SCAN+rVV10 put 18 of 19, mostly of small molecules on silicon and metals, lower against the gas than experiments do, and was off by 0.38 eV on average (76% of their mean size, or 3.7 decades in a rate at 250 °C), and rev-vdW-DF2 by 0.30 eV (59%). A second check judged r²SCAN+rVV10's mean errors by pass marks that we fixed beforehand. Its measurements are mostly of small molecules, and its desorptions mostly of weakly bound ones, near 200 K. The 55 free-energy barriers to desorption from metals were 22% off, mostly too high, which passes, but is no better than guessing one value for all (rev-vdW-DF2 was 30% off, mostly too low, and misses). Without Au and Ag r²SCAN+rVV10's error is 32%, which would miss. The 31 on bare oxides and graphite were 18% off, which passes (rev-vdW-DF2 was 29% off, and misses). The 20 prefactors of desorption were 1.5 decades off, mostly too high, which only just passes, but is no better than guessing one value for all. The 16 free-energy barriers to a first reaction on metals were 26% off, mostly too low, which misses (rev-vdW-DF2 was 26% off, mostly too low, and misses). The 14 free-energy barriers to a layer's decomposition on metals were 51% off, mostly too high, which misses, and is no better than guessing one value for all (rev-vdW-DF2 was 50% off, and misses). The worst was four times too high, in a perfect layer that left its fragments no free site, and 3 more layers gave no value. The 10 chances that a precursor reacts at a collision were 4.2 decades off, too high in 8, which misses, and is no better than guessing one value for all (rev-vdW-DF2 was 4.0 decades off, too high in 8, and misses). About half of those references are our estimates from the dose that saturates a face, whereas the calculation is for its best site. The 12 chances that H₂ or CH₄ reacts at a collision with a metal were 1.6 decades off, too high in 12, which passes (rev-vdW-DF2 was 1.0 decades off, too high in 10, and passes). The 43 full layers' densities were 27% off, which misses. On metals the outcome was right for 42 of 43 molecules that react on heating, and 18 of 27 that leave whole, which misses. Another 5 of its slowest cases hadn't ended. No rate was checked for a precursor of Mo, Ru or Hf, on a native oxide, or for any precursor on a layer. The fluorinated SiO₂ slab isn't in its lowest form. The values here count from the slab as it was prepared, unless they say otherwise.", "definitions": "Energies are electronic ones, in eV, with no zero-point term. A binding energy, a top and a reaction energy count from the surface and the molecule apart, and are negative where they lie lower. A reaction's top is its highest saddle, or what stands in for one, and its products may lie higher still. Its barrier is that top above the whole molecule's bound state, as it's given. No barrier was searched between that state and the gas or a path's start, so the desorption barrier is taken as the binding's size. A reaction's values are those of the site where its path was followed, and its product may lie lower at another. A table of the fastest reaction's rates takes each method's own fastest at each temperature. But on a layer each reaction's way in from the gas was followed too, and gives the top where it's the harder step. A layer's loss counts from the intact layer, with any co-reactant apart. It's that of one of the better-held molecules, so a weaker one may go sooner, and the last ones later. A method that has no value for it is given r²SCAN+rVV10's in the fates. Those and the uptakes are a freshly dosed layer's, before any co-reactant. A star marks what is bound to the surface, and ·H a molecule or ligand that has taken up a hydrogen.", "rates": {"about": "Rates are by transition-state theory, from each named method's energies on r²SCAN+rVV10's structures, with a value for each temperature. The spread is the range of the methods' logarithms. rev-vdW-DF2 and optB88-vdW are close kin, so their agreement shows little. Gases are ideal, with their translation, rigid rotation, symmetry number and spin. Calculated vibrations are r²SCAN+rVV10's harmonic ones, of the whole molecule and of the surface's light atoms that it engages. A small imaginary one counts as real, and any under 50 cm⁻¹ is raised to that. Estimated vibrations come from a rule of ours, which turns a gas's rigid motions into soft vibrations and is fitted to calculated ones, so their prefactors are only typical ones. On 919 calculated states, most of them outside that fit, it misses the free energy's thermal part by 12% on average (about 13-fold in a rate at 280 °C), and by far more with bulky ligands, so it's shifted to match a like calculated state where there is one. For a bulky precursor that is bonded or reacting on an insulator's layer, that shift instead comes from fits of ours to how tightly its structure is held, made on about 4,000 calculated states. With each face left out in turn, they miss those states' thermal part by 5% on average (about threefold in a rate at 250 °C). They're less sure in the most crowded states, and at a top that is no saddle. On a conductor's layer the same fits are used, and are less sure, since they were made on insulators. They're corrected there by half of their mean miss on the clean face, for that precursor or else for others. Every site is taken to cover 0.2 nm², to match the calculated one, to ignore its neighbours and to trap each molecule that strikes it while it's empty. Desorption follows from that by detailed balance. “At once” marks a constant over kT/h, about 10¹³ s⁻¹, where this theory fails and no spread is given. A reaction's rate is how fast an unreacted site is converted for good, if that were its only reaction. A product can fall back until its by-product leaves, or until a further step uses it up, which is assumed to take a second. Only the time that a site spends unreacted is counted, so a rate can exceed that step's. A layer's group that leaves as a molecule counts as lost only once it's in the gas. An H atom that splits off an arriving molecule on a metal is assumed not to return. The rate includes the wait for a molecule, so it can't exceed the collisions, and methods that all reach that limit may still differ on the barrier. Tunnelling, other conformers and a weakly bound molecule's free gliding are left out, so the spread isn't the whole error. These are single steps on an ideal face, and not rates of growth.", "celsius": [150, 250, 350], "pressures_Pa": {"precursor": 10, "inhibitor": 100, "co-reactant": 100}}, "surfaces": {"Ru(0001)": {"is": "bare Ru(0001)", "work_function_eV": {"r²SCAN+rVV10": 5.15}}, "fluorinated SiO₂": {"is": "amorphous SiO₂ with 4.1 F per nm²", "note": "This is one patch of 1.5 nm² of one glass, whose sites differ from each other and from other patches'. It has strained small rings, and hollows about 5 Å deep. Its highest filled level lies at its back.", "slab's_band_edges_from_the_vacuum_eV": {"r²SCAN+rVV10": {"highest_filled": -8.84, "lowest_empty": -2.34}, "HSE06-D3(BJ)": {"highest_filled": -9.82, "lowest_empty": -2.16}}}}, "precursor_on_the_clean_surfaces": {"Ru(0001)": {"cell": "1.01 nm², 64 atoms before the gas, 3×3 k-points and 540 eV", "doubts": ["Some of these results are doubtful; see the notes after them."], "whole_molecule": {"held_by": "10 bonds between its C and the face's Ru, 3 bonds between its Ru and the face's Ru and 1 bond between its O and the face's Ru", "shortest_distances_Å": {"its C to the face's Ru": 2.0, "its Ru to the face's Ru": 2.66, "its O to the face's Ru": 2.19}, "its_most_stretched_bond": "Ru–C, by 61%", "bader_charge_of_the_bound_molecule_e": -1.39, "binding_energy_eV": {"r²SCAN+rVV10": -4.17, "rev-vdW-DF2": -3.54, "optB88-vdW": -3.2, "spread": "0.97 eV (23%)"}, "vibrations": "calculated", "desorption": {"log10_prefactor_per_second_at_250_C": 18.9, "log10_rate_constant_per_second": {"r²SCAN+rVV10": [-32.3, -22.5, -15.8], "rev-vdW-DF2": [-24.7, -16.3, -10.7], "optB88-vdW": [-20.7, -13.1, -8.0], "spread": [11.6, 9.4, 7.8]}}}, "fastest_reaction_by_r²SCAN+rVV10_at_250_C": {"equation": "Ru(tmm)(CO)₃ → C₇H₅O₃Ru* + H*, by C–H scission", "doubts": ["Its top is the highest structure on the lowest way through all that DFT's search calculated, and may be no true saddle.", "Some of these results are doubtful; see the notes after them."], "sort": "scission of one of its C–H bonds", "lengths_at_its_top_Å": {"C–H, parting": 1.57}, "bader_charge_of_the_gas's_atoms_at_its_end_e": -1.74, "reaction_energy_eV": {"r²SCAN+rVV10": -4.55, "rev-vdW-DF2": -3.88, "optB88-vdW": -3.49, "spread": "1.06 eV (23%)"}, "vibrations": "calculated", "log10_prefactor_per_second_at_250_C": 13.1, "notes_on_the_results": {"doubts": ["An approximate top stands in for its transition state, so its rate is rough."]}}, "other_reactions": [{"equation": "Ru(tmm)(CO)₃ → Ru(tmm)(CO)₂* + CO*", "doubts": ["Some of these results are doubtful; see the notes after them."], "r²SCAN+rVV10": {"reaction_energy_eV": -4.26}, "notes_on_the_results": {"doubts": ["At 250 °C its product mostly falls back.", "Its top has no imaginary vibration among the atoms that were moved, so it's very flat, or needs more of the face to move.", "Its reaction energy is that of a lower form of the product, to which no way was calculated."]}}], "notes_on_the_results": {"doubts": ["The bound molecule has a bond far longer than in the gas (Ru–C, by 61%), so it's only loosely called whole. Its binding, and the barriers that count from it, are those of a molecule that has already opened or partly come apart."]}}, "fluorinated SiO₂": {"cell": "1.45 nm², 95 atoms before the gas, 1×1 k-points and 570 eV", "whole_molecule": {"held_by": "no bond or hydrogen bond, going by distances", "shortest_distances_Å": {"its H to the face's F": 2.26}, "bader_charge_of_the_bound_molecule_e": 0.02, "binding_energy_eV": {"r²SCAN+rVV10": -0.7, "rev-vdW-DF2": -0.58, "optB88-vdW": -0.91, "HSE06-D3(BJ)": -0.78, "ωB97M-V": -0.74, "spread": "0.33 eV (47%)"}, "vibrations": "calculated", "desorption": {"log10_prefactor_per_second_at_250_C": 17.3, "log10_rate_constant_per_second": {"r²SCAN+rVV10": [10.3, 11.6, 12.5], "rev-vdW-DF2": [11.7, 12.8, "at once"], "optB88-vdW": [7.8, 9.6, 10.8], "HSE06-D3(BJ)": [9.4, 10.9, 11.9], "ωB97M-V": [9.8, 11.3, 12.2], "spread": [3.9, 3.2, null]}}}, "fastest_reaction_by_r²SCAN+rVV10_at_250_C": {"equation": "Ru(tmm)(CO)₃ → Ru(tmm)(CO)₂* + CO", "doubts": ["Some of these results are doubtful; see the notes after them."], "sort": "loss of its CO to the gas", "lengths_at_its_top_Å": {"Ru–C, parting": 2.81, "Ru–O, forming": 2.72}, "reaction_energy_with_the_by_product_in_the_gas_eV": {"r²SCAN+rVV10": 1.31, "rev-vdW-DF2": 1.41, "optB88-vdW": 1.18, "HSE06-D3(BJ)": 1.24, "ωB97M-V": 1.01, "spread": "0.40 eV (31%)"}, "desorption_barrier_of_the_by_product_eV": {"r²SCAN+rVV10": 0.16, "rev-vdW-DF2": 0.14, "optB88-vdW": 0.2, "HSE06-D3(BJ)": 0.17, "ωB97M-V": 0.16, "spread": "0.06 eV (38%)"}, "vibrations": "calculated", "log10_prefactor_per_second_at_250_C": 13.8, "notes_on_the_results": {"doubts": ["Another proposed path, which might be lower, came to nothing in DFT."]}}}}, "inhibitor_on_the_clean_surfaces": {"Ru(0001)": {"cell": "1.01 nm², 64 atoms before the gas, 3×3 k-points and 510 eV", "whole_molecule": {"held_by": "2 bonds between its S and the face's Ru", "shortest_distances_Å": {"its S to the face's Ru": 2.3}, "bader_charge_of_the_bound_molecule_e": -0.01, "binding_energy_eV": {"r²SCAN+rVV10": -2.08, "rev-vdW-DF2": -1.77, "optB88-vdW": -1.71, "spread": "0.37 eV (18%)"}, "vibrations": "calculated", "desorption": {"log10_prefactor_per_second_at_250_C": 18.3, "log10_rate_constant_per_second": {"r²SCAN+rVV10": [-5.8, -1.2, 1.9], "rev-vdW-DF2": [-2.1, 1.8, 4.5], "optB88-vdW": [-1.4, 2.4, 4.9], "spread": [4.4, 3.6, 3.0]}}}, "fastest_reaction_by_r²SCAN+rVV10_at_250_C": {"equation": "BuSH → SBu* + H*, by S–H scission", "sort": "scission of its S–H bond", "lengths_at_its_top_Å": {"S–H, parting": 1.4}, "bader_charge_of_the_gas's_atoms_at_its_end_e": -0.54, "reaction_energy_eV": {"r²SCAN+rVV10": -3.55, "rev-vdW-DF2": -3.14, "optB88-vdW": -3.02, "spread": "0.53 eV (15%)"}, "vibrations": "calculated", "log10_prefactor_per_second_at_250_C": 12.3}, "other_reactions": [{"equation": "BuSH → C₄H₉S* + H*, by C–H scission", "doubts": ["Some of these results are doubtful; see the notes after them."], "r²SCAN+rVV10": {"reaction_energy_eV": -2.51}, "notes_on_the_results": {"doubts": ["Its reaction energy is that of a lower form of the product, to which no way was calculated."]}}]}, "fluorinated SiO₂": {"cell": "1.45 nm², 95 atoms before the gas, 1×1 k-points and 570 eV", "whole_molecule": {"held_by": "no bond or hydrogen bond, going by distances", "shortest_distances_Å": {"its H to the face's F": 2.35}, "bader_charge_of_the_bound_molecule_e": 0.04, "binding_energy_eV": {"r²SCAN+rVV10": -0.65, "rev-vdW-DF2": -0.57, "optB88-vdW": -0.86, "HSE06-D3(BJ)": -0.73, "ωB97M-V": -0.72, "spread": "0.29 eV (45%)"}, "vibrations": "calculated", "desorption": {"log10_prefactor_per_second_at_250_C": 17.0, "log10_rate_constant_per_second": {"r²SCAN+rVV10": [10.6, 11.8, 12.7], "rev-vdW-DF2": [11.6, 12.7, "at once"], "optB88-vdW": [8.2, 9.9, 11.0], "HSE06-D3(BJ)": [9.7, 11.2, 12.1], "ωB97M-V": [9.8, 11.2, 12.1], "spread": [3.4, 2.8, null]}}}, "fastest_reaction_by_r²SCAN+rVV10_at_250_C": {"equation": "F* + BuSH → SBu* + HF", "sort": "condensation of its S–H with the face's F", "lengths_at_its_top_Å": {"F–Si, parting": 1.92, "H–S, parting": 1.57, "H–F, forming": 1.21, "S–Si, forming": 2.25}, "reaction_energy_with_the_by_product_in_the_gas_eV": {"r²SCAN+rVV10": 0.64, "rev-vdW-DF2": 0.55, "optB88-vdW": 0.4, "HSE06-D3(BJ)": 0.42, "ωB97M-V": 0.56, "spread": "0.24 eV (38%)"}, "desorption_barrier_of_the_by_product_eV": {"r²SCAN+rVV10": 0.32, "rev-vdW-DF2": 0.28, "optB88-vdW": 0.3, "HSE06-D3(BJ)": 0.27, "ωB97M-V": 0.26, "spread": "0.06 eV (19%)"}, "vibrations": "calculated and estimated", "log10_prefactor_per_second_at_250_C": 12.4}, "other_reactions": [{"equation": "BuSH → SBu* + H*, by S–H scission, opening one of the face's Si–O bonds", "doubts": ["Some of these results are doubtful; see the notes after them."], "r²SCAN+rVV10": {"reaction_energy_eV": -0.22}, "notes_on_the_results": {"doubts": ["At 250 °C its product mostly falls back.", "Its top has no imaginary vibration among the atoms that were moved, so it's very flat, or needs more of the face to move."]}}]}}, "inhibitor_layers": {"Ru(0001)": {"form": "a layer of C₄H₉S from BuSH, held by S–Ru bonds (BuSH → C₄H₉S* + ½ H₂)", "molecules_in_the_cell": 9, "molecules_per_nm2": 5.7, "height_Å": 7.7, "bonds_to_the_face": {"S–Ru": {"for_each_molecule": 2.8, "mean_Å": 2.37}}, "share_of_the_face_hidden_from_above": 0.99, "widest_opening_from_above_Å": 0.2, "widest_opening_with_one_missing_Å": 2.3, "energy_of_adding_the_first_eV": {"r²SCAN+rVV10": -2.93, "rev-vdW-DF2": -2.64, "optB88-vdW": -2.6, "spread": "0.33 eV (11%)"}, "loss_by_heat": {"equation": "C₄H₉S* → C₄H₉* + S*", "doubts": ["Some of these results are doubtful; see the notes after them."], "reaction_energy_eV": {"r²SCAN+rVV10": 0.16, "rev-vdW-DF2": 0.11, "optB88-vdW": 0.09, "spread": "0.07 eV (44%)"}, "vibrations": "calculated and estimated", "log10_rate_of_crossing_its_top_per_molecule_per_second": {"r²SCAN+rVV10": [4.7, 6.3, 7.4], "rev-vdW-DF2": [5.4, 6.8, 7.8], "optB88-vdW": [5.0, 6.5, 7.6], "spread": [0.7, 0.5, 0.4]}, "notes_on_the_results": {"doubts": ["By r²SCAN+rVV10 at 250 °C its product mostly falls back, so its rate of crossing is an upper limit on its decomposing by this path.", "In C₄H₉S* → C₄H₉* + S* nothing was followed to the gas. Its products were reached by no joined path, and may still lie far above their lowest places. So the molecule may decompose nearly as fast as it crosses that top.", "Its reaction energy is that of a lower form of the product, to which no way was calculated.", "The layer is crowded, in that its weakest molecule gains 1.0 eV less than a lone one in r²SCAN+rVV10. Any one molecule's loss can relieve that, so a fast loss may only thin the layer.", "Some states of C₄H₉S* → C₄H₈ + SH* were found at another of the layer's molecules than its first path, so the atoms that are listed for those may be a bystander's."]}}, "loss_by_H₂": {"equation": "C₄H₉S* + H₂ → BuSH + H*", "doubts": ["Some of these results are doubtful; see the notes after them."], "note": "In r²SCAN+rVV10 its top is crossed far faster than this, and the rate is set by the escape of what leaves.", "reaction_energy_with_the_by_product_adsorbed_eV": {"r²SCAN+rVV10": 0.46, "rev-vdW-DF2": 0.58, "optB88-vdW": 0.65, "spread": "0.19 eV (41%)"}, "reaction_energy_with_the_by_product_in_the_gas_eV": {"r²SCAN+rVV10": 1.57, "rev-vdW-DF2": 1.49, "optB88-vdW": 1.74, "spread": "0.25 eV (16%)"}, "vibrations": "calculated", "log10_rate_per_molecule_per_second": {"r²SCAN+rVV10": [-9.5, -5.2, -2.9], "rev-vdW-DF2": [-7.8, -4.5, -2.4], "optB88-vdW": [-10.8, -6.9, -4.3], "spread": [3.0, 2.4, 1.9]}, "notes_on_the_results": {"doubts": ["Another proposed path, which might be lower, came to nothing in DFT.", "A stretch of its way has no located saddle, and a higher one may lie there.", "Its saddle is very loose, or another motion's.", "This is of H₂'s binding. No bound state of the whole molecule was found.", "The layer is crowded, in that its weakest molecule gains 1.0 eV less than a lone one in r²SCAN+rVV10. Any one molecule's loss can relieve that, so a fast loss may only thin the layer."]}}}, "fluorinated SiO₂": {"no_layer": "No layer was built, since by r²SCAN+rVV10 the whole molecule leaves within a second even at 100 °C, and no reaction that was found would leave a lasting product within an hour at 1 kPa and up to 400 °C."}}, "precursor_on_a_full_layer": {"Ru(0001)": {"note": "These take the layer as given, though r²SCAN+rVV10 doesn't show it to stay at 150 or 250 or 350 °C.", "whole_molecule": {"held_by": "no bond or hydrogen bond, going by distances", "shortest_distances_Å": {"its C to an inhibitor's H": 2.79}, "height_of_its_Ru_above_the_undisturbed_layer's_highest_heavy_atom_Å": 3.1, "bader_charge_of_the_bound_molecule_e": -0.01, "binding_energy_eV": {"r²SCAN+rVV10": -0.4, "rev-vdW-DF2": -0.31, "optB88-vdW": -0.5, "spread": "0.19 eV (48%)"}, "vibrations": "estimated", "desorption": {"log10_rate_constant_per_second": {"r²SCAN+rVV10": ["at once", "at once", "at once"], "rev-vdW-DF2": ["at once", "at once", "at once"], "optB88-vdW": [12.9, "at once", "at once"]}}}}}, "precursor_on_a_layer_with_one_molecule_missing": {"Ru(0001)": {"note": "These take the layer as given, though r²SCAN+rVV10 doesn't show it to stay at 150 or 250 or 350 °C.", "not_searched": ["The products of scission of its Ru–CO bond didn't keep their bonds as DFT relaxed them."], "whole_molecule": {"held_by": "no bond or hydrogen bond, going by distances", "shortest_distances_Å": {"its H to an inhibitor's H": 2.17}, "height_of_its_Ru_above_the_undisturbed_layer's_highest_heavy_atom_Å": 2.1, "bader_charge_of_the_bound_molecule_e": -0.01, "binding_energy_eV": {"r²SCAN+rVV10": -0.52, "rev-vdW-DF2": -0.46, "optB88-vdW": -0.69, "spread": "0.23 eV (44%)"}, "vibrations": "estimated", "desorption": {"log10_rate_constant_per_second": {"r²SCAN+rVV10": [12.7, "at once", "at once"], "rev-vdW-DF2": ["at once", "at once", "at once"], "optB88-vdW": [10.6, 12.0, 12.8]}}}, "fastest_reaction_by_r²SCAN+rVV10_at_250_C": {"equation": "Ru(tmm)(CO)₃ → C₇H₅O₃Ru* + H*, by C–H scission", "doubts": ["Some of these results are doubtful; see the notes after them."], "sort": "scission of one of its C–H bonds", "lengths_at_its_top_Å": {"C–H, parting": 1.51}, "reaction_energy_eV": {"r²SCAN+rVV10": -0.26, "rev-vdW-DF2": 0.15, "optB88-vdW": -0.02, "spread": "0.41 eV (158%)"}, "vibrations": "estimated", "log10_prefactor_per_second_at_250_C": 11.2, "notes_on_the_results": {"doubts": ["By r²SCAN+rVV10 at 250 °C its H could return within a second, so its rate holds only if that H is carried off.", "Its saddle wasn't followed down to the reactants and the products."]}}, "other_reactions": [{"doubts": ["Some of these results are doubtful; see the notes after them."], "r²SCAN+rVV10": {"reaction_energy_with_the_by_product_in_the_gas_eV": 0.19}, "notes_on_the_results": {"doubts": ["Its top is a constrained structure, and no saddle.", "Its top is a structure with its bonds held at the far end of the learned potential's path, which was still rising there.", "The path was still rising at its top, so the true one may be higher, unless that rise was only the springs' strain.", "In the learned potential its products didn't keep the equation's bonds while they lay together on the surface, so only their energy apart is given.", "Other bonds changed too, or an inhibitor was pushed up, and the energies include that."]}}]}}, "comparison": {"about": "These are calculated steps on ideal slabs, and no forecast of whether or where a film grows, even where the methods agree. A rule that we built on such steps called 22 of 50 published cases of selective deposition rightly (44%), where always saying “no selectivity” gets 25. What follows comes from the same states as the rates above. The precursor's uptake is how often an empty site gains it for at least a second. Where the bound molecule stays that long, every collision is assumed to count, less any that a calculated saddle before that state turns back. Otherwise it's the collisions times the chance of its likeliest reaction that leaves its central atom there. It has a range where a product can fall back or carry that atom off, or where the whole molecule, if it ignored its neighbours, would fill most sites but leaves within a second, as the further step that uses that state up takes a second or no time. Where r²SCAN+rVV10 has a by-product leave within that second, its calculated exit is the further step, and gives no range. By our own criterion the inhibitor stays where a lone molecule takes the layer's form within 100 s at 100 Pa, and then can't return to the gas within a second. A form that loses an H to a metal, or an acidic one to a bare metallic nitride's N or a metal's adsorbed O (whose hop to the metal is assumed), stays instead unless it's over 0.2 eV uphill in free energy, with that H adsorbed or gone as H₂ at 0.1 Pa, and always where we lack the H's energy. The layer is then taken to be complete, unless heat removes one of its molecules, or takes one over the top of a scission on a metal (other than a β hydrogen's), within a second, which may only thin it, and the precursor then has no rate. Nor has it where a form that wouldn't last crosses such a top, or loses one of two fragments other than H, sooner than it returns to the gas. Otherwise, where no form stays the surface is taken to be clean, though a few molecules may still break there, and where only another form does, whose layer wasn't calculated, the precursor has no rate. A layer is full by our own cut-off on what a further molecule gains, and a missing molecule's site is as it was before the inhibitor came. Further bonds, cross-links and reactions of a molecule's leftover ligands are left out, and only a few sorts of loss were searched. A form that has given off a by-product is assumed not to return, though on a hydroxylated oxide it might, by taking a neighbouring OH's proton.", "the_inhibitor's_fate": {"Ru(0001)": {"r²SCAN+rVV10": ["thins or decomposes", "thins or decomposes", "thins or decomposes"], "rev-vdW-DF2": ["thins or decomposes", "thins or decomposes", "thins or decomposes"], "optB88-vdW": ["thins or decomposes", "thins or decomposes", "thins or decomposes"]}, "fluorinated SiO₂": {"r²SCAN+rVV10": ["reacts too slowly to stay", "reacts too slowly to stay", "reacts too slowly to stay"], "rev-vdW-DF2": ["reacts too slowly to stay", "reacts too slowly to stay", "reacts too slowly to stay"], "optB88-vdW": ["reacts too slowly to stay", "reacts too slowly to stay", "reacts too slowly to stay"], "HSE06-D3(BJ)": ["reacts too slowly to stay", "reacts too slowly to stay", "reacts too slowly to stay"], "ωB97M-V": ["reacts too slowly to stay", "reacts too slowly to stay", "reacts too slowly to stay"]}}, "log10_of_the_precursor's_uptake_on_Ru(0001)_over_that_on_fluorinated SiO₂": {"without the inhibitor": {"r²SCAN+rVV10": [21.4, 18.0, 15.7], "rev-vdW-DF2": [22.4, 18.8, 16.3], "optB88-vdW": [19.2, 16.2, 14.2], "spread": [3.2, 2.6, 2.1]}}, "at_250_C": {"the inhibitor": "By r²SCAN+rVV10, on Ru(0001) the inhibitor thins or decomposes, and on fluorinated SiO₂ it reacts too slowly to stay. On Ru(0001) heat breaks up a better-held molecule of the layer in very roughly 10^-6 s (C₄H₉S* → C₄H₉* + S*, +0.2 eV), though its fragments may rejoin. What that leaves can differ from the calculated gap.", "without the inhibitor": "By r²SCAN+rVV10, on Ru(0001) the precursor binds by 4.2 eV and stays, and is assumed to be taken up at every collision, which is an upper limit, as any barrier on its way in is left out. On Ru(0001) its bound state already has a bond far longer than in the gas, and so is partly reacted. On fluorinated SiO₂ the precursor is taken up by reacting (Ru(tmm)(CO)₃ → Ru(tmm)(CO)₂* + CO), at under 10^-10 s⁻¹. On fluorinated SiO₂ that reaction may have an easier way than the one that is given, so the rate may be too low. Its calculated uptake is at least tenfold faster on Ru(0001) by all 3 methods."}}}